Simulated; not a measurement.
{"formula": "Hf2ZrPt2", "space_group": "P4/mbm", "property": "Bader charges", "method": {"name": "r²SCAN, with Bader's analysis of the density", "program": "our DFT code", "known_error": "In our tests on over 100 crystals, our DFT code's and VASP's mean charges of an element differed by 0.01 e in the median, and by about 0.3 e at most, in perchlorates, where our DFT code's match a calculation with all the electrons."}, "notes": ["A Bader charge is not an oxidation state: in a salt it's usually smaller, and in an alloy it also counts how the atoms share the space.", "Our own script averages the atoms' charges, and gives any maximum of the density on a bond between two like atoms of a non-metal or metalloid to those atoms.", "Electrons between the atoms, as in an electride, count as an atom's unless the density has a maximum there.", "The values leave out spin–orbit coupling."], "structure": {"cell": {"a": 7.63, "c": 3.355}, "sites": [["Hf", "4g", 0.166, 0.666, 0], ["Zr", "2b", 0, 0, 0.5], ["Pt", "4h", 0.3685, 0.8685, 0.5]], "relaxed_in": "r²SCAN", "starting_structure": "a calculated one from the Alexandria database"}, "values": {"mean_charges_e": {"Hf": 1.64, "Zr": 1.02, "Pt": -2.15}, "mean_basin_volumes_Å3": {"Hf": 14.2, "Zr": 18.3, "Pt": 25.5}}, "ground_state": {"method": "r²SCAN", "program": "our DFT code", "energy_above_hull_meV_per_atom": 62, "magnetic_order": "none"}, "run_times": {"this_property": ["Our DFT code, r²SCAN single point with Bader charges (10 atoms, 450 k-points): 24 s on 4 vCPUs (AMD EPYC)."]}}